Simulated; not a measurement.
{"formula": "Ag2TeSeS2", "space_group": "Cc", "property": "Raman spectrum", "method": {"name": "harmonic modes at Γ, from force constants by displacements in r²SCAN+rVV10, and Born charges and Raman tensors by perturbation theory in r²SCAN, with Placzek's formula for a powder's areas at 532 nm and 300 K, off resonance", "program": "The DFT code, with our own scripts for the modes, their symmetries and their areas", "known_error": "In our tests on 40 insulators, half of 110 measured Raman lines were met within 1.4%, and nine in ten within 7%; the line of largest area was the one that is measured strongest in 8 of 10 crystals (whose spectra we took from memory), and no efficiency was set against a measured one."}, "notes": ["Strongest means of largest area. Widths aren't calculated, and a narrow line may stand taller.", "Only a few kinds of bond are examined in naming a mode's motion, so it may also stretch others.", "Polar modes are given at their transverse frequencies, with only the Raman area that is scattered within about 15 cm⁻¹ of those. Their longitudinal and oblique waves scatter at other frequencies, and are left out of the lines, the total and the shares.", "Stability away from Γ wasn't calculated.", "The values leave out spin–orbit coupling.", "The remaining notes are on the crystal's structure and ground state.", "r²SCAN+rVV10 puts Cu's and Ag's filled d levels too high, so such a compound's gap is typically 0.6 to 1.1 eV too narrow, and can close."], "caution": "Some of these results are doubtful; see the notes after them.", "values": {"lines_allowed_by_symmetry": 33, "strongest_line_cm-1": 334, "strongest_line_percent_of_area": 26, "strongest_line_efficiency_1e-9_per_cm_per_sr": 26000, "total_efficiency_1e-9_per_cm_per_sr": 100000, "lines": [{"frequency_cm-1": 33, "symmetry": "A″", "area_percent_of_strongest": null, "kinetic_energy_and_motion": "Ag 82%"}, {"frequency_cm-1": 35, "symmetry": "A′", "area_percent_of_strongest": null, "kinetic_energy_and_motion": "Ag 80%"}, {"frequency_cm-1": 37, "symmetry": "A″", "area_percent_of_strongest": null, "kinetic_energy_and_motion": "Ag 81%"}, {"frequency_cm-1": 39, "symmetry": "A′", "area_percent_of_strongest": null, "kinetic_energy_and_motion": "Ag 86%"}, {"frequency_cm-1": 47, "symmetry": "A″", "area_percent_of_strongest": null, "kinetic_energy_and_motion": "Ag 87%"}, {"frequency_cm-1": 48, "symmetry": "A′", "area_percent_of_strongest": null, "kinetic_energy_and_motion": "Ag 77%"}, {"frequency_cm-1": 54, "symmetry": "A″", "area_percent_of_strongest": 2, "kinetic_energy_and_motion": "Ag 58%, Te 27%"}, {"frequency_cm-1": 54, "symmetry": "A′", "area_percent_of_strongest": 4, "kinetic_energy_and_motion": "Ag 75%"}, {"frequency_cm-1": 63, "symmetry": "A″", "area_percent_of_strongest": 1, "kinetic_energy_and_motion": "Ag 61%, Te 20%"}, {"frequency_cm-1": 72, "symmetry": "A″", "area_percent_of_strongest": 4, "kinetic_energy_and_motion": "Ag 51%, Te 30%"}, {"frequency_cm-1": 77, "symmetry": "A′", "area_percent_of_strongest": 7, "kinetic_energy_and_motion": "Ag 57%, Te 24%, Se 17%"}, {"frequency_cm-1": 85, "symmetry": "A′", "area_percent_of_strongest": 14, "kinetic_energy_and_motion": "Te 59%, Ag 22%, S 16%"}, {"frequency_cm-1": 91, "symmetry": "A″", "area_percent_of_strongest": 3, "kinetic_energy_and_motion": "Ag 37%, Te 35%, Se 20%"}, {"frequency_cm-1": 105, "symmetry": "A′", "area_percent_of_strongest": 3, "kinetic_energy_and_motion": "Ag 41%, Te 39%"}, {"frequency_cm-1": 112, "symmetry": "A″", "area_percent_of_strongest": 6, "kinetic_energy_and_motion": "Te 59%, S 20%"}, {"frequency_cm-1": 125, "symmetry": "A′", "area_percent_of_strongest": 4, "kinetic_energy_and_motion": "Se 72%"}, {"frequency_cm-1": 126, "symmetry": "A″", "area_percent_of_strongest": 3, "kinetic_energy_and_motion": "Se 76%"}, {"frequency_cm-1": 154, "symmetry": "A′", "area_percent_of_strongest": 5, "kinetic_energy_and_motion": "S 73%; stretches Ag–S"}, {"frequency_cm-1": 155, "symmetry": "A″", "area_percent_of_strongest": 5, "kinetic_energy_and_motion": "Se 50%, Ag 38%"}, {"frequency_cm-1": 167, "symmetry": "A′", "area_percent_of_strongest": 23, "kinetic_energy_and_motion": "Se 50%, Ag 27%"}, {"frequency_cm-1": 171, "symmetry": "A′", "area_percent_of_strongest": 16, "kinetic_energy_and_motion": "S 78%; stretches Ag–S"}, {"frequency_cm-1": 172, "symmetry": "A″", "area_percent_of_strongest": 7, "kinetic_energy_and_motion": "S 71%; stretches Ag–S"}, {"frequency_cm-1": 190, "symmetry": "A′", "area_percent_of_strongest": 20, "kinetic_energy_and_motion": "S 58%, Se 21%, Te 17%; stretches Ag–S"}, {"frequency_cm-1": 192, "symmetry": "A″", "area_percent_of_strongest": 9, "kinetic_energy_and_motion": "S 70%; stretches Ag–S"}, {"frequency_cm-1": 207, "symmetry": "A′", "area_percent_of_strongest": 38, "kinetic_energy_and_motion": "Se 41%, S 33%, Te 24%"}, {"frequency_cm-1": 207, "symmetry": "A″", "area_percent_of_strongest": 14, "kinetic_energy_and_motion": "Se 43%, Te 31%, S 23%"}, {"frequency_cm-1": 223, "symmetry": "A″", "area_percent_of_strongest": 3, "kinetic_energy_and_motion": "S 80%; stretches Ag–S"}, {"frequency_cm-1": 234, "symmetry": "A′", "area_percent_of_strongest": 14, "kinetic_energy_and_motion": "S 80%; stretches Ag–S"}, {"frequency_cm-1": 241, "symmetry": "A″", "area_percent_of_strongest": "<1", "kinetic_energy_and_motion": "S 90%; stretches Ag–S"}, {"frequency_cm-1": 302, "symmetry": "A″", "area_percent_of_strongest": 29, "kinetic_energy_and_motion": "S 82%, Te 17%; stretches Te–S"}, {"frequency_cm-1": 311, "symmetry": "A′", "area_percent_of_strongest": 43, "kinetic_energy_and_motion": "S 82%, Te 18%; stretches Te–S"}, {"frequency_cm-1": 334, "symmetry": "A′", "area_percent_of_strongest": 100, "kinetic_energy_and_motion": "S 85%; stretches Te–S"}, {"frequency_cm-1": 349, "symmetry": "A″", "area_percent_of_strongest": 7, "kinetic_energy_and_motion": "S 85%; stretches Te–S"}], "optical_modes_by_where_symmetry_allows_them": {"Raman and infrared": "16A′ + 17A″"}, "mean_electronic_permittivity": 9.76}, "structure": {"cell": {"a": 6.914, "b": 11.698, "c": 7.615, "beta": 113.77}, "sites": [["Ag", "4a", 0, 0.0663, 0], ["Ag", "4a", 0.0066, 0.2803, 0.4953], ["Te", "4a", 0.0223, 0.4003, 0.9991], ["Se", "4a", 0.2694, 0.116, 0.6681], ["S", "4a", 0.2272, 0.2358, 0.1386], ["S", "4a", 0.2601, 0.4576, 0.698]], "relaxed_in": "r²SCAN+rVV10", "starting_structure": "a calculated one from the Open Quantum Materials Database"}, "ground_state": {"method": "r²SCAN+rVV10", "program": "dft", "energy_above_hull_meV_per_atom": 4, "magnetic_order": "none"}, "notes_on_the_results": {"notes": ["Its lines under 50 cm⁻¹ aren't counted among the strongest, in the shares or in the efficiencies. They lie close to the laser's own line, and their areas go nearly as the inverse square of an unsure frequency. As calculated, and in percent of the strongest line above 50 cm⁻¹, those areas are under 1 at 33, 25 at 35, 1 at 37, 3 at 39, 9 at 47 and 3 at 48 cm⁻¹.", "In the vibration at 334 cm⁻¹, with the largest move of an atom taken as 0.1 Å, the first-order changes of length include +0.02 to +0.12 Å for Te–S (2.37 to 2.40 Å long, and changing most at 2.37) and −0.04 to 0.00 Å for Ag–S (2.49 to 2.75 Å long, and changing most at 2.49).", "For the three strongest lines above 50 cm⁻¹, the sites with at least 15% of the kinetic energy are: S1 (82%) in the A′ line at 334 cm⁻¹; S2 (79%) and Te (18%) in the A′ line at 311 cm⁻¹; Se (41%), Te (24%), S2 (18%) and S1 (15%) in the A′ line at 207 cm⁻¹. An element's sites are numbered in the structure's order.", "With a least direct gap of only 1.25 eV in r²SCAN+rVV10, the Raman strengths are rough, and in our test a gap of 1.2 eV gave ZnO the wrong strongest line. They grow fast as a gap narrows, so any error in the gap shows in them, and a laser of 2.33 eV that is near the real gap, or above it, gives other strengths, by resonance."]}, "run_times": {"this_property": ["r²SCAN+rVV10 finite-difference Γ-point phonons with their ground state (12 atoms, 100 k-points): 6.9 min on 16 vCPUs (Intel Xeon).", "r²SCAN DFPT permittivity and Born charges with their ground state (12 atoms, 100 k-points, further k-points of its own for the field's response): 94 s on 16 vCPUs (AMD EPYC).", "r²SCAN DFPT Raman tensors and χ⁽²⁾ with their ground state (12 atoms, 48 k-points, 180-point k-mesh for the density and further k-points of its own for the field's response): 12 min on 16 vCPUs (Intel Xeon).", "Together these used 5.5 vCPU-hours."]}}